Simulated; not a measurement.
{"formula": "CaFeRuAs2", "space_group": "I-4m2", "property": "magnetic ordering temperature, exchange couplings and magnons", "method": {"name": "r²SCAN linear response, with a classical Monte Carlo", "program": "The DFT code and UppASD 6.0.2"}, "notes": ["The spins are turned slightly, with all the electrons free to relax, and the energy is mapped on E = −Σ J e·e over pairs of unit vectors, so a positive J favours parallel spins.", "The Curie–Weiss temperature is much rougher than an ordering temperature, and can have the wrong sign where couplings compete.", "A coupling's neighbours are the number of such pairs that an atom of its first site has, on average.", "The remaining notes are on the crystal's structure and ground state.", "r²SCAN puts the magnetic metals Cr, Fe and Co too low in energy beside many of their compounds, so one that has been made can seem unstable, most of all where that element is among its competing phases.", "r²SCAN can give a metal moments that are too large, or that the real one lacks, and can choose the wrong order."], "caution": "Some of these results are doubtful; see the notes after them.", "values": {"neel_temperature_K": 544, "mean_field_temperature_K": 1030, "curie_weiss_temperature_K": -794, "model_keeps_the_order": true, "magnon_bandwidth_meV": 234, "fastest_magnon_speed_km_per_s": 94, "slowest_magnon_speed_km_per_s": 36, "mean_spins_with_what_they_induce_μB": {"Fe": 2.78}, "chief_couplings": [{"pair": "Fe–Fe", "distance_Å": 3.95, "neighbours": 4, "spins": "opposed", "J_meV": -60.4}, {"pair": "Fe–Fe", "distance_Å": 5.59, "neighbours": 4, "spins": "parallel", "J_meV": 8.1}, {"pair": "Fe–Fe", "distance_Å": 8.61, "neighbours": 8, "spins": "opposed", "J_meV": 1.1}, {"pair": "Fe–Fe", "distance_Å": 8.61, "neighbours": 8, "spins": "parallel", "J_meV": 0.7}]}, "structure": {"cell": {"a": 3.952, "c": 11.835}, "sites": [["Ca", "2a", 0, 0, 0], ["Fe", "2c", 0, 0.5, 0.25], ["Ru", "2d", 0, 0.5, 0.75], ["As", "4e", 0, 0, 0.3685]], "relaxed_in": "r²SCAN", "starting_structure": "a calculated one from the Open Quantum Materials Database"}, "ground_state": {"method": "r²SCAN", "program": "dft", "energy_above_hull_meV_per_atom": 87, "magnetic_order": "antiferromagnetic"}, "notes_on_the_results": {"notes": ["In this calculation it is a metal. The moment on Ru (0.12 μB) counts as induced, and not as a spin. Induced moments are by Hirshfeld's partitioning.", "All of one atom's couplings add up to: Fe +273 meV. In such a sum each counts as positive where it favours this order. The model fades them out between 12 and 24 Å, and each sum is of the faded ones, though the chief couplings are given whole. Pairs that the crystal's symmetry relates have different couplings in this order, which no Heisenberg model on a rigid lattice would give. One cause may be that the order strains the cell, so that the pairs' lengths differ from those listed by up to 0.02 Å. The couplings are therefore averaged for all but the magnons, and then add up to: Fe +267 meV. In the model, parallel spins lie 236 meV per spin above this order, with the structure held.", "In the model this order is stable against every small turn, so no spiral, canting or other order lies lower.", "The magnons are from linear spin-wave theory without anisotropy. The higher magnons would be broadened by the electrons' spin flips.", "The response is on a k-mesh of 648 points, with a smearing of 0.1 eV.", "A metal's distant couplings converge slowly. In our test on 142 metals of up to 16 atoms, by the force theorem, a k-mesh 1.5 times as fine, with the couplings faded out by 36 Å, changed the mean-field temperature by a median 1%. It changed those stiffnesses and magnon speeds that we would give as values by a median 3%, and one in ten by over 14%, and it reversed the order's stability against small turns in 9 of the metals.", "The remaining notes are on the crystal's structure and ground state.", "In its magnetic order, a distortion strains the crystal by up to 0.3%, which is averaged out in the structure that is given."]}, "run_times": {"this_property": ["r²SCAN single point (10 atoms, 96 k-points, spin-polarised, light settings): 11 s on 4 vCPUs (AMD EPYC).", "r²SCAN single point with exchange couplings (10 atoms, 648 k-points, spin-polarised): 6.0 min on 16 vCPUs (Intel Xeon).", "UppASD, classical Heisenberg Monte Carlo temperature scan with the model's ground state and spin waves (2 spins and 628 couplings per cell, supercells of some thousands of spins): 4.8 min on 2 vCPUs (AMD EPYC).", "Together these used 1.8 vCPU-hours."]}}